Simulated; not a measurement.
{"material": "amorphous B₀.₆Si₀.₄O₁.₇ on monolayer MoS₂", "family": "amorphous insulators on monolayer channels", "design": {"channel": "MoS2", "host": "B", "guest": "Si", "share": 0.4, "nitrogen": 0}, "what": "one periodic stack of amorphous B₀.₆Si₀.₄O₁.₇ and monolayer MoS₂, with two interfaces", "formula": "Mo12B30H8O89S24Si20", "method": "A stack is periodic, with one perfect trigonal prismatic sheet of 12 formula units between the two faces of a film of the insulator. The film was melted and quenched alone by the learned potential PET-MAD, with every mass set to 25 u, and four hydrogens on each face, which extra anions balance (two H₂O in an oxide). Restraints kept it within 21 Å, the anions apart, and each hydrogen on an anion near its face. That potential, with D3's dispersion, laid the sheet on the film and set the stack's height. Then r²SCAN+rVV10 relaxed its atoms for up to about eight steps at Γ, and r²SCAN at one other k-point lined up the sheet and the film's middle by the potentials at their atoms. The insulator's edges are medians over 6 cells of the glass alone, which PET-MAD quenched and r²SCAN relaxed. They are from PBE0 with 1/ε∞ of exact exchange, in one snapshot of PET-MAD's zero-point and 300 K vibrations. The sheet is cut from the 2H crystal, as r²SCAN+rVV10 relaxes that. Its edges are the free sheet's in HSE06, each moved as spin–orbit coupling moves r²SCAN's. The code is our DFT code, but for the crystal, the spin–orbit shifts and the glass's ε∞, which are VASP's. VASP is version 6.6.1, in our patched build r9 for the channel, and its unpatched build for the permittivity. Stacks and cells of the glass are tested by their structures, with limits of our own, and those that fail are left out of the means. A stack fails if its film flew apart in the melt, if its film is polarised, if it holds a molecule of N₂, or if it partly crystallised. A cell of the glass fails for either of the last two reasons, and also counts as partly crystallised if neighbouring cations' bond-order vectors q₆ overlap by over 0.5 on average. One with a bond between two anions is also run in r²SCAN on 2×2×2 k-points, and fails unless it has a gap of at least 0.5 eV there. Any that fail several tests are counted under only one. The method's own check against measurements was made without these tests. A film counts as polarised if its ions' formal charges, such as −2 for O, add up to a dipole of over 15 e Å, or if its potential varies by over 1 eV with depth. That potential is r²SCAN's at the atoms, less the bulk glass's, averaged over each of six layers 3 Å deep, and without the part that the two surfaces share in the median of this design's films.", "check_against_measurements": {"summary": "This method failed its check, against 20 barriers for holes by photoemission on MoS₂ and WS₂ of one or more layers. A change of insulator was 1.31 eV off (root mean square), where 0.5 was allowed and predicting no change gives 1.28. The values were 1.0 eV off, and the worst, one each of TiO₂ and ZnO, 2.5 eV. Three changes of channel on silica were 0.95 eV off, against 0.57. Six conduction edges by internal photoemission were from 0.4 eV too low to 1.4 eV too high. These figures are from before hydrogen was tethered to the anions in the melt. The channel's gap, which the barrier for electrons subtracts, is unchecked, as are the density, the permittivity and the bonds.", "properties": {}}, "caveats": ["A stack has a gap if r²SCAN gives it over 0.3 eV at its one k-point. The others are averaged in, and the mean is unsound if they are the majority.", "By our own rule, a cell is partly crystallised if its cations' strongest Bragg peak is over half a perfect crystal's. Glassy ones have 0.15 to 0.4 of it, and some lie between.", "The hybrid's gaps of these glasses can miss those of real films by about 2 eV either way. Silica's is 9.9 eV against a measured 8.9 (Afanas'ev and Stesmans, 2000).", "The quick quench leaves defects in some films, such as molecules of water, or silicon with under four anions."], "caution": "Some of these results are doubtful; see the notes after them.", "this_stack": {"electron_barrier_ev": 3.682, "hole_barrier_ev": 4.718, "r2scan_gap_at_one_k_point_ev": 2.137}, "mean_of_all_stacks": {"electron_barrier_ev": 3.651, "hole_barrier_ev": 4.749, "percent_with_a_gap": 100.0}, "stacks_in_the_mean": "10 of 16", "partly_crystallised": false, "strongest_bragg_peak_of_the_cations": 0.177, "closest_pair_across_without_hydrogen": {"atoms": "S–B", "angstrom": 2.98}, "hydrogens_on_no_anion": 0, "oxygens_with_two_or_more_hydrogens": 2, "silicons_with_under_four_anions": 0, "quench_ps": 14.1, "structure_from_learned_potential": {"lattice_angstrom": [[11.0, 0.0, 0.0], [-5.5, 9.526, 0.0], [0.0, 0.0, 28.195]], "sites_fractional": [["Mo", 0.1594, 0.6615, 0.0533], ["S", 0.8262, 0.329, 0.9989], ["S", 0.8267, 0.3291, 0.1076], ["Mo", 0.3254, 0.9943, 0.0532], ["S", 0.9937, 0.6623, 0.998], ["S", 0.9931, 0.6623, 0.1083], ["Mo", 0.1594, 0.1615, 0.0531], ["S", 0.8267, 0.8284, 0.998], ["S", 0.8261, 0.8276, 0.1084], ["Mo", 0.326, 0.4947, 0.0531], ["S", 0.9927, 0.1612, 0.998], ["S", 0.9936, 0.1619, 0.1085], ["Mo", 0.4918, 0.8269, 0.0535], ["S", 0.1597, 0.4955, 0.998], ["S", 0.16, 0.4953, 0.1083], ["Mo", 0.4921, 0.3285, 0.0531], ["S", 0.1594, 0.9949, 0.998], ["S", 0.1589, 0.9951, 0.1083], ["Mo", 0.6596, 0.6622, 0.0529], ["S", 0.3256, 0.3282, 0.9978], ["S", 0.3254, 0.3283, 0.1082], ["Mo", 0.8271, 0.9944, 0.0535], ["S", 0.4925, 0.6614, 0.9979], ["S", 0.4927, 0.6607, 0.1083], ["Mo", 0.6592, 0.1614, 0.0534], ["S", 0.3257, 0.8275, 0.9982], ["S", 0.3253, 0.828, 0.1086], ["Mo", 0.8266, 0.4962, 0.0531], ["S", 0.4928, 0.1618, 0.9983], ["S", 0.4924, 0.1621, 0.1084], ["Mo", 0.9927, 0.8282, 0.0531], ["S", 0.6594, 0.4953, 0.9978], ["S", 0.6592, 0.496, 0.1077], ["Mo", 0.9937, 0.3284, 0.0532], ["S", 0.6593, 0.9936, 0.999], ["S", 0.6597, 0.9948, 0.1086], ["O", 0.0693, 0.4483, 0.2796], ["Si", 0.3981, 0.3726, 0.6602], ["O", 0.2133, 0.586, 0.6847], ["O", 0.4799, 0.8066, 0.4672], ["B", 0.8554, 0.7136, 0.6652], ["O", 0.9579, 0.5427, 0.2322], ["Si", 0.0139, 0.2654, 0.8067], ["O", 0.3399, 0.5649, 0.8385], ["O", 0.125, 0.2691, 0.238], ["O", 0.413, 0.8475, 0.6976], ["O", 0.0697, 0.51, 0.5371], ["O", 0.92, 0.8876, 0.3637], ["O", 0.4905, 0.9976, 0.9001], ["Si", 0.368, 0.4277, 0.3479], ["Si", 0.6409, 0.5702, 0.4966], ["B", 0.6153, 0.0865, 0.9032], ["O", 0.8775, 0.8823, 0.4917], ["Si", 0.07, 0.8548, 0.7294], ["B", 0.8316, 0.2726, 0.8695], ["O", 0.3157, 0.9979, 0.4278], ["O", 0.6399, 0.5022, 0.5471], ["O", 0.7881, 0.6198, 0.4684], ["Si", 0.2201, 0.8939, 0.4694], ["O", 0.0312, 0.9156, 0.8584], ["O", 0.0267, 0.2855, 0.3677], ["O", 0.1412, 0.3183, 0.5257], ["O", 0.8954, 0.1885, 0.7662], ["O", 0.5333, 0.5344, 0.3483], ["O", 0.7805, 0.641, 0.3505], ["B", 0.4278, 0.3165, 0.4778], ["B", 0.4126, 0.495, 0.8333], ["B", 0.2911, 0.1632, 0.3279], ["B", 0.2995, 0.1035, 0.6989], ["B", 0.5844, 0.4137, 0.5844], ["B", 0.2352, 0.2226, 0.8322], ["O", 0.767, 0.235, 0.3572], ["O", 0.2484, 0.7653, 0.4798], ["O", 0.7136, 0.5808, 0.2289], ["O", 0.2971, 0.8217, 0.3613], ["B", 0.8008, 0.8974, 0.3638], ["O", 0.2868, 0.2631, 0.4808], ["B", 0.2225, 0.2855, 0.2723], ["O", 0.765, 0.3446, 0.7545], ["O", 0.1771, 0.0206, 0.7229], ["O", 0.8953, 0.4293, 0.8911], ["O", 0.344, 0.2713, 0.36], ["Si", 0.8745, 0.1794, 0.3457], ["O", 0.3069, 0.2074, 0.6712], ["B", 0.1751, 0.9812, 0.8607], ["O", 0.5549, 0.5724, 0.8318], ["O", 0.0272, 0.8156, 0.7842], ["O", 0.1435, 0.7684, 0.7109], ["O", 0.6763, 0.2404, 0.4317], ["Si", 0.1473, 0.4543, 0.5012], ["O", 0.7307, 0.376, 0.205], ["O", 0.3064, 0.5869, 0.4936], ["O", 0.2782, 0.6947, 0.7715], ["B", 0.0563, 0.5601, 0.266], ["O", 0.8209, 0.7269, 0.8325], ["B", 0.2041, 0.2404, 0.5199], ["O", 0.1339, 0.6843, 0.2881], ["Si", 0.3628, 0.9858, 0.3747], ["O", 0.1327, 0.6198, 0.8523], ["O", 0.5436, 0.0345, 0.4929], ["O", 0.2255, 0.1674, 0.2864], ["B", 0.7356, 0.1796, 0.6436], ["Si", 0.0431, 0.7655, 0.588], ["B", 0.2355, 0.5129, 0.6502], ["O", 0.4848, 0.2364, 0.49], ["B", 0.8646, 0.4102, 0.2149], ["O", 0.6365, 0.3284, 0.597], ["O", 0.513, 0.3665, 0.2146], ["O", 0.6001, 0.0701, 0.6488], ["O", 0.8244, 0.2352, 0.6815], ["B", 0.7409, 0.3557, 0.8014], ["O", 0.0576, 0.8222, 0.4521], ["O", 0.9308, 0.8656, 0.2516], ["O", 0.7193, 0.4584, 0.8201], ["O", 0.5318, 0.07, 0.3725], ["O", 0.3014, 0.0476, 0.3352], ["Si", 0.9988, 0.2972, 0.2528], ["O", 0.7143, 0.62, 0.6685], ["O", 0.4744, 0.4068, 0.609], ["O", 0.029, 0.752, 0.357], ["O", 0.1109, 0.1934, 0.8118], ["O", 0.3517, 0.353, 0.8319], ["B", 0.7168, 0.2849, 0.5725], ["O", 0.5111, 0.4553, 0.4653], ["O", 0.303, 0.4112, 0.2944], ["B", 0.5778, 0.9331, 0.4846], ["O", 0.2321, 0.9002, 0.8724], ["O", 0.6948, 0.6093, 0.7516], ["O", 0.8073, 0.0234, 0.367], ["B", 0.9585, 0.8194, 0.8242], ["O", 0.7276, 0.2877, 0.5242], ["Si", 0.6101, 0.2015, 0.4844], ["O", 0.671, 0.7788, 0.3608], ["O", 0.7471, 0.1777, 0.9078], ["O", 0.1395, 0.9354, 0.5931], ["O", 0.4128, 0.0856, 0.7043], ["Si", 0.5102, 0.0158, 0.698], ["O", 0.0786, 0.4151, 0.4489], ["Si", 0.78, 0.2088, 0.7373], ["Si", 0.9245, 0.7629, 0.4867], ["O", 0.9165, 0.7033, 0.6253], ["B", 0.7404, 0.8498, 0.4968], ["B", 0.1901, 0.0236, 0.5542], ["O", 0.9049, 0.3098, 0.2105], ["O", 0.9701, 0.7288, 0.5368], ["B", 0.6555, 0.1808, 0.3878], ["B", 0.344, 0.7203, 0.4801], ["O", 0.2573, 0.1219, 0.8524], ["Si", 0.1233, 0.435, 0.3936], ["O", 0.7102, 0.9562, 0.4934], ["O", 0.1846, 0.1444, 0.5547], ["B", 0.6607, 0.6504, 0.3532], ["B", 0.6564, 0.4447, 0.2162], ["O", 0.8945, 0.1738, 0.2887], ["Si", 0.6948, 0.5893, 0.8078], ["O", 0.1308, 0.6856, 0.5968], ["O", 0.9281, 0.809, 0.6997], ["B", 0.9105, 0.7587, 0.3566], ["O", 0.948, 0.2584, 0.8585], ["B", 0.1286, 0.5681, 0.58], ["O", 0.2852, 0.4736, 0.3846], ["Si", 0.1407, 0.7028, 0.3454], ["O", 0.6368, 0.7142, 0.5054], ["O", 0.1008, 0.559, 0.3728], ["O", 0.5085, 0.4431, 0.7041], ["Si", 0.262, 0.7236, 0.716], ["O", 0.7414, 0.26, 0.8317], ["B", 0.6386, 0.5573, 0.7084], ["O", 0.1046, 0.4287, 0.7905], ["O", 0.2947, 0.4352, 0.6622], ["Si", 0.216, 0.5786, 0.8129], ["O", 0.2396, 0.9841, 0.5165], ["O", 0.7828, 0.2324, 0.5993], ["O", 0.6255, 0.0686, 0.7405], ["O", 0.1945, 0.5101, 0.6045], ["H", 0.0159, 0.9517, 0.2591], ["H", 0.8639, 0.8938, 0.2431], ["H", 0.8143, 0.6342, 0.2326], ["H", 0.4818, 0.2723, 0.2041], ["H", 0.9888, 0.5008, 0.8771], ["H", 0.8301, 0.4627, 0.8847], ["H", 0.169, 0.7197, 0.8602], ["H", 0.3336, 0.9485, 0.8797]]}, "structure_after_r2scan": {"lattice_angstrom": [[11.0, 0.0, 0.0], [-5.5, 9.526, 0.0], [0.0, 0.0, 28.195]], "sites_fractional": [["Mo", 0.1719, 0.6789, 0.0571], ["S", 0.8394, 0.346, 0.0023], ["S", 0.8404, 0.3473, 0.1115], ["Mo", 0.3387, 0.0122, 0.0568], ["S", 0.006, 0.6795, 0.0013], ["S", 0.0053, 0.6796, 0.1124], ["Mo", 0.1723, 0.179, 0.0567], ["S", 0.8388, 0.8459, 0.0015], ["S", 0.8391, 0.8458, 0.1123], ["Mo", 0.3391, 0.5125, 0.057], ["S", 0.0054, 0.1788, 0.0013], ["S", 0.0061, 0.179, 0.1123], ["Mo", 0.5051, 0.8453, 0.0573], ["S", 0.1726, 0.5127, 0.0015], ["S", 0.1723, 0.5123, 0.1125], ["Mo", 0.5054, 0.3458, 0.0569], ["S", 0.1725, 0.0125, 0.0012], ["S", 0.1722, 0.0125, 0.1122], ["Mo", 0.6721, 0.6793, 0.0569], ["S", 0.339, 0.3461, 0.0014], ["S", 0.3387, 0.3454, 0.1123], ["Mo", 0.8391, 0.0125, 0.057], ["S", 0.5054, 0.6794, 0.0016], ["S", 0.5056, 0.6787, 0.1126], ["Mo", 0.6723, 0.1791, 0.0572], ["S", 0.3384, 0.8449, 0.0018], ["S", 0.3382, 0.8456, 0.1125], ["Mo", 0.8393, 0.5134, 0.0568], ["S", 0.506, 0.1794, 0.0017], ["S", 0.5051, 0.179, 0.1123], ["Mo", 0.0057, 0.846, 0.0568], ["S", 0.6721, 0.5127, 0.0013], ["S", 0.6721, 0.5123, 0.1121], ["Mo", 0.0064, 0.3458, 0.0569], ["S", 0.6713, 0.0113, 0.0022], ["S", 0.6725, 0.0125, 0.1127], ["O", 0.0654, 0.4245, 0.2805], ["Si", 0.3898, 0.3789, 0.6592], ["O", 0.2009, 0.5968, 0.6836], ["O", 0.4797, 0.8054, 0.4607], ["B", 0.851, 0.7129, 0.6632], ["O", 0.9555, 0.5133, 0.2302], ["Si", 0.9946, 0.2702, 0.8084], ["O", 0.3203, 0.5652, 0.8395], ["O", 0.1364, 0.2603, 0.2368], ["O", 0.3987, 0.8567, 0.6995], ["O", 0.0749, 0.5063, 0.5357], ["O", 0.9352, 0.8807, 0.3612], ["O", 0.4745, 0.0007, 0.8992], ["Si", 0.3812, 0.4224, 0.3463], ["Si", 0.6337, 0.561, 0.4899], ["B", 0.5976, 0.0935, 0.9037], ["O", 0.8765, 0.8715, 0.4825], ["Si", 0.0543, 0.862, 0.7291], ["B", 0.8141, 0.2816, 0.8714], ["O", 0.3116, 0.9773, 0.4223], ["O", 0.613, 0.4945, 0.5418], ["O", 0.7858, 0.6034, 0.4668], ["Si", 0.2172, 0.8811, 0.4652], ["O", 0.01, 0.9129, 0.8611], ["O", 0.0378, 0.277, 0.3694], ["O", 0.1556, 0.3217, 0.5262], ["O", 0.8767, 0.1942, 0.7673], ["O", 0.5464, 0.5291, 0.3461], ["O", 0.7944, 0.6331, 0.3488], ["B", 0.4271, 0.3086, 0.4695], ["B", 0.393, 0.4964, 0.8318], ["B", 0.3098, 0.1601, 0.3251], ["B", 0.2803, 0.1105, 0.6968], ["B", 0.5619, 0.4116, 0.5807], ["B", 0.215, 0.2251, 0.8341], ["O", 0.7769, 0.2191, 0.355], ["O", 0.2502, 0.7586, 0.4802], ["O", 0.7182, 0.5499, 0.2353], ["O", 0.3104, 0.8125, 0.3542], ["B", 0.8156, 0.8884, 0.3664], ["O", 0.2879, 0.2615, 0.4763], ["B", 0.2362, 0.2799, 0.2704], ["O", 0.7539, 0.357, 0.7557], ["O", 0.1566, 0.0272, 0.7196], ["O", 0.882, 0.438, 0.893], ["O", 0.3579, 0.2657, 0.3581], ["Si", 0.888, 0.1655, 0.3473], ["O", 0.2886, 0.2139, 0.6682], ["B", 0.1545, 0.9823, 0.863], ["O", 0.5334, 0.5753, 0.8243], ["O", 0.0137, 0.834, 0.7842], ["O", 0.1296, 0.775, 0.7133], ["O", 0.6912, 0.2349, 0.4295], ["Si", 0.1586, 0.4551, 0.5008], ["O", 0.7215, 0.3383, 0.2115], ["O", 0.3178, 0.5888, 0.4944], ["O", 0.2637, 0.6967, 0.772], ["B", 0.0546, 0.5354, 0.2642], ["O", 0.7991, 0.7402, 0.8284], ["B", 0.2143, 0.2412, 0.5176], ["O", 0.1367, 0.6633, 0.284], ["Si", 0.3734, 0.9738, 0.3708], ["O", 0.1178, 0.6269, 0.8531], ["O", 0.549, 0.0313, 0.4904], ["O", 0.2451, 0.1643, 0.2836], ["B", 0.7176, 0.1866, 0.6445], ["Si", 0.0424, 0.7648, 0.5856], ["B", 0.233, 0.5235, 0.6521], ["O", 0.4812, 0.2246, 0.4789], ["B", 0.8586, 0.3767, 0.2167], ["O", 0.612, 0.3247, 0.5934], ["O", 0.5099, 0.3412, 0.2215], ["O", 0.5823, 0.0776, 0.6498], ["O", 0.8064, 0.2441, 0.6824], ["B", 0.7287, 0.3683, 0.8027], ["O", 0.054, 0.8004, 0.4488], ["O", 0.9527, 0.805, 0.2599], ["O", 0.709, 0.4724, 0.8209], ["O", 0.5422, 0.0565, 0.3737], ["O", 0.3229, 0.0454, 0.3313], ["Si", 0.0032, 0.2743, 0.2534], ["O", 0.7124, 0.6102, 0.6651], ["O", 0.4581, 0.4132, 0.6066], ["O", 0.0447, 0.7463, 0.3532], ["O", 0.0912, 0.1977, 0.8134], ["O", 0.3334, 0.3545, 0.8332], ["B", 0.6976, 0.284, 0.5711], ["O", 0.5119, 0.4467, 0.4561], ["O", 0.3133, 0.4055, 0.2932], ["B", 0.5809, 0.9303, 0.4784], ["O", 0.2148, 0.9039, 0.8738], ["O", 0.688, 0.6101, 0.748], ["O", 0.8222, 0.014, 0.3721], ["B", 0.9394, 0.8292, 0.824], ["O", 0.715, 0.2873, 0.523], ["Si", 0.6118, 0.197, 0.4802], ["O", 0.6858, 0.7687, 0.3662], ["O", 0.7277, 0.1889, 0.9094], ["O", 0.1476, 0.9337, 0.5886], ["O", 0.3934, 0.0932, 0.7038], ["Si", 0.4926, 0.0253, 0.6991], ["O", 0.094, 0.4157, 0.4481], ["Si", 0.7638, 0.2186, 0.7384], ["Si", 0.9214, 0.7499, 0.483], ["O", 0.9214, 0.7118, 0.6244], ["B", 0.7406, 0.8427, 0.487], ["B", 0.1957, 0.0205, 0.5496], ["O", 0.9003, 0.2773, 0.2127], ["O", 0.9634, 0.7278, 0.5354], ["B", 0.6675, 0.1698, 0.3864], ["B", 0.349, 0.7183, 0.4782], ["O", 0.2343, 0.1234, 0.8548], ["Si", 0.1367, 0.4295, 0.3927], ["O", 0.7138, 0.9516, 0.4845], ["O", 0.1987, 0.1457, 0.5518], ["B", 0.6746, 0.6421, 0.3536], ["B", 0.6535, 0.4133, 0.2227], ["O", 0.9115, 0.1508, 0.2912], ["Si", 0.6792, 0.5971, 0.8046], ["O", 0.1261, 0.6815, 0.5943], ["O", 0.9133, 0.8094, 0.6982], ["B", 0.9252, 0.7519, 0.3529], ["O", 0.9286, 0.2637, 0.86], ["B", 0.1283, 0.5652, 0.579], ["O", 0.2979, 0.4664, 0.3835], ["Si", 0.1516, 0.6918, 0.3408], ["O", 0.6345, 0.7082, 0.495], ["O", 0.1142, 0.5525, 0.3708], ["O", 0.5068, 0.4352, 0.7012], ["Si", 0.2482, 0.7302, 0.7172], ["O", 0.7263, 0.2713, 0.8329], ["B", 0.6353, 0.5518, 0.7053], ["O", 0.0847, 0.4334, 0.7919], ["O", 0.304, 0.4599, 0.6675], ["Si", 0.1989, 0.5829, 0.8141], ["O", 0.2351, 0.979, 0.5099], ["O", 0.7649, 0.237, 0.5998], ["O", 0.6073, 0.0815, 0.7417], ["O", 0.1922, 0.509, 0.6057], ["H", 0.0447, 0.8872, 0.2618], ["H", 0.8951, 0.836, 0.2443], ["H", 0.8194, 0.5953, 0.2375], ["H", 0.4745, 0.2456, 0.2115], ["H", 0.9763, 0.5092, 0.8795], ["H", 0.8198, 0.4761, 0.8895], ["H", 0.1548, 0.7267, 0.8615], ["H", 0.3167, 0.9534, 0.8812]]}, "definitions": "The barrier for holes is the channel's valence edge less the insulator's, and that for electrons is the insulator's conduction edge less the channel's. By our own rule, the glass's valence edge passes over one filled level for every 20 anions, which in oxides usually puts it 0.2 to 0.7 eV under the highest, and with nitrogen can put it further. Its conduction edge passes over up to as many empty levels that are spread over fewer than ten atoms.", "notes_on_the_results": {"caveats": ["The barriers rest on the dipoles of the film's faces, which the potential and the assumed amount of hydrogen set, and the standard errors leave that out. The potential feels no long-range field, and nothing keeps a film unpolarised. So a stack's barriers are for the film's middle, between faces whose own can differ by up to 1 eV in the stacks that count. An insulator that is grown on a sheet may meet it quite differently, and its screening of the sheet's gap isn't included."]}, "run_times": ["r²SCAN and HSE06 on the channel in our DFT code, 2 runs (3 to 12 atoms): 8 to 30 s each on 16 vCPUs (AMD EPYC, Intel Xeon).", "melt, quench and vibrations of the glass with PET-MAD, 6 runs (127 atoms): 986 to 2,256 s each on 4 vCPUs (AMD EPYC, Intel Xeon).", "r²SCAN relaxation of the glass in our DFT code, 6 runs (127 atoms): 187 to 671 s each on 16 vCPUs (AMD EPYC).", "levels of the glass in our DFT code, once with HSE06 and twice with dielectric-dependent PBE0, 6 runs (127 atoms): 265 to 367 s each on 16 vCPUs (AMD EPYC, Intel Xeon).", "melt and quench of the film with PET-MAD, 16 runs (147 atoms): 2,147 to 4,354 s each on 4 vCPUs (AMD EPYC).", "relaxation of the sheet on the film with PET-MAD and D3, 16 runs (183 atoms): 515 to 844 s each on 4 vCPUs (AMD EPYC).", "r²SCAN+rVV10 relaxation of the stack in our DFT code, 16 runs (183 atoms): 61 to 147 s each on 16 vCPUs (AMD EPYC, Intel Xeon)."]}